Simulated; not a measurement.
{"formula": "Y5ScCu6", "space_group": "Immm", "property": "relaxed structure and formation energy", "method": {"name": "r²SCAN", "program": "dft", "known_error": "On alloys and other crystals with few anions or none in our tests, it missed measured formation enthalpies by 0.05 eV per atom and volumes by 1.5% on average. Its competing phases and elements may have used any of our builds. Put on one zero, their energies agreed within 0.13 meV per atom in nine of ten, but about one magnetic run in fifty ended in another state."}, "notes": ["A learned potential took the relaxation's first steps, and DFT finished it. No distortion of lower symmetry was looked for, except any that an order of spins or orbitals brings, so the crystal may be unstable against one.", "The hull is built from a list of measured and predicted phases of these elements, in the same method. Most of those were relaxed by a learned potential and then loosely by DFT, which in a few left the potential's cell as it was.", "In our tests the cohesive energies of 22 transition metals missed by 0.4 eV per atom on average, and a compound carries its elements' errors in proportion.", "The states at the Fermi level are averaged over about 0.1 eV.", "A label such as Y1 counts that element's sites, in the structure's order.", "The formation energy is relative to hcp Y (ferromagnetic in r²SCAN, unlike the real metal; the moments lower that metal by about 40 meV per Y atom), hcp Sc (ferromagnetic in r²SCAN, unlike the real metal; the moments lower that metal by about 40 meV per Sc atom) and fcc Cu.", "Our list of phases has no other structure of this formula, so none was compared."], "structure": {"cell": {"a": 4.835, "b": 6.862, "c": 14.548}, "sites": [["Y", "2a", 0, 0, 0], ["Y", "4i", 0, 0, 0.3318], ["Y", "4j", 0.5, 0, 0.1653], ["Sc", "2d", 0.5, 0, 0.5], ["Cu", "4h", 0, 0.2259, 0.5], ["Cu", "8l", 0, 0.2646, 0.1595]], "relaxed_in": "r²SCAN", "before_relaxation": {"source": "a calculated one from the Alexandria database", "space_group": "Immm", "cell": {"a": 4.885, "b": 6.841, "c": 14.71}, "sites": [["Y", "2a", 0, 0, 0], ["Y", "4i", 0, 0, 0.3329], ["Y", "4j", 0.5, 0, 0.1661], ["Sc", "2d", 0.5, 0, 0.5], ["Cu", "4h", 0, 0.2317, 0.5], ["Cu", "8l", 0, 0.2607, 0.1607]]}}, "values": {"formation_energy_eV_per_atom": -0.219, "energy_above_hull_meV_per_atom": 27, "cohesive_energy_eV_per_atom": 4.22, "band_gap_eV": 0.0, "states_at_fermi_level_per_eV_per_atom": 0.54, "unenhanced_sommerfeld_coefficient_mJ_per_K2_per_mol_of_atoms": 1.28, "density_g_per_cm3": 5.99, "volume_Å3_per_atom": 20.11, "magnetic_order": "none", "dimensions_of_bonding": 3, "is_polar": false, "nearest_neighbours_Å": {"Sc–Cu": 2.83, "Y–Cu": 2.9}, "neighbours": {"Y1": "8 Cu (4 at 2.95 and 4 at 3.06 Å), 4 Y at 3.41 Å and 2 Sc at 3.43 Å", "Y2": "8 Cu (2 at 2.90, 4 at 2.91 and 2 at 3.09 Å), 4 Y (2 at 3.42 and 2 at 3.43 Å) and 2 Sc at 3.44 Å", "Y3": "8 Cu (6 at 3.02 and 2 at 3.05 Å) and 6 Y (2 at 3.41, 2 at 3.42 and 2 at 3.43 Å)", "Sc": "8 Cu (4 at 2.83 and 4 at 2.87 Å) and 6 Y (2 at 3.43 and 4 at 3.44 Å)", "Cu1": "2 Sc at 2.87 Å, 6 Y (2 at 2.90, 2 at 3.05 and 2 at 3.06 Å) and 5 Cu (1 at 3.10 and 4 at 3.35 Å)", "Cu2": "1 Sc at 2.83 Å, 7 Y at 2.91 to 3.09 Å and 3 Cu (1 at 3.23 and 2 at 3.35 Å)"}, "lowest_mixture_of_other_formulas": [{"formula": "YCu", "space_group": "Pnma", "share_of_atoms": 0.833, "formation_energy_eV_per_atom": -0.242, "structure_is_from": "the Materials Project"}, {"formula": "ScCu", "space_group": "Pm-3m", "share_of_atoms": 0.167, "formation_energy_eV_per_atom": -0.27, "structure_is_from": "the Materials Project"}], "energy_above_that_mixture_meV_per_atom": 27}, "notes_on_the_results": {"notes": ["No lower state came from starting with parallel spins."]}, "run_times": {"relaxation_and_ground_state": ["The learned potential PET-MAD, first guess at the structure, which DFT may not use (12 atoms): 20 s on 4 vCPUs (AMD EPYC).", "r²SCAN single point, 4 runs (12 atoms): from 12 s (135 k-points, light settings) to 22 s (135 k-points, spin-polarised, light settings) on 4 vCPUs (AMD EPYC), summing to 73 s.", "r²SCAN single point (12 atoms, 432 k-points): 11 s on 16 vCPUs (AMD EPYC).", "r²SCAN relaxation (12 atoms, 160 k-points, 5 steps): 15 s on 16 vCPUs (AMD EPYC).", "r²SCAN single point with band energies (12 atoms, 192 k-points, bands at 175 k-points): 15 s on 16 vCPUs (AMD EPYC).", "Together these used 17 vCPU-minutes."]}}